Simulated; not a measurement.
{"formula": "CuNiMnO4", "space_group": "Imma", "property": "relaxed structure and formation energy", "method": {"name": "r²SCAN+U (U = 2.4 eV on Ni and 1.7 eV on Mn)", "program": "dft", "known_error": "On oxides and halides with a U in our tests, it missed measured formation enthalpies by 0.03 eV per atom and volumes by 1% on average. Its competing phases and elements may have used any of our builds. Put on one zero, their energies agreed within 0.13 meV per atom in nine of ten, but about one magnetic run in fifty ended in another state."}, "notes": ["A learned potential took the relaxation's first steps, and DFT finished it. No distortion of lower symmetry was looked for, except any that an order of spins or orbitals brings, so the crystal may be unstable against one.", "The hull is built from a list of measured and predicted phases of these elements, in the same method. Most of those were relaxed by a learned potential and then loosely by DFT, which in a few left the potential's cell as it was.", "The energies of the metals with a U, and of O₂, F₂ and Cl₂, each have a shift that is fitted to measured formation enthalpies.", "The states at the Fermi level are averaged over about 0.1 eV.", "A label such as O1 counts that element's sites, in the structure's order.", "The formation energy is relative to fcc Cu, Ni's fitted energy, Mn's fitted energy and O₂'s fitted energy.", "Our list of phases has no other structure of this formula, so none was compared.", "r²SCAN binds monovalent Cu in oxides too weakly against divalent Cu and the metal, by about 0.1 eV for each Cu atom in our test against measurement. So it makes Cu₂O unstable against CuO and Cu, though the real one is stable.", "r²SCAN+U can choose the wrong magnetic order, or give one to a crystal that really has none."], "caution": "Some of these results are doubtful; see the notes after them.", "values": {"formation_energy_eV_per_atom": -1.373, "energy_above_hull_meV_per_atom": 50, "band_gap_eV": 0.0, "states_at_fermi_level_per_eV_per_atom": 0.26, "unenhanced_sommerfeld_coefficient_mJ_per_K2_per_mol_of_atoms": 0.61, "density_g_per_cm3": 5.68, "volume_Å3_per_atom": 10.08, "magnetic_order": "ferrimagnetic", "kind_of_order_is_decided_in_this_method": true, "net_moment_μB_per_formula_unit": 4.0, "dimensions_of_bonding": 3, "is_polar": false, "nearest_neighbours_Å": {"Cu–O": 1.9, "Mn–O": 1.91, "Ni–O": 2.0}, "neighbours": {"Cu": "4 O (2 at 1.90 and 2 at 2.03 Å) [CuO₄ tetrahedron, angles 105 to 112°]", "Ni": "6 O (4 at 2.00 and 2 at 2.08 Å) [NiO₆ octahedron, angles 81 to 99°]", "Mn": "6 O (2 at 1.91 and 4 at 1.93 Å) [MnO₆ octahedron, angles 84 to 96°]", "O1": "1 Cu at 1.90 Å, 1 Mn at 1.91 Å and 2 Ni at 2.00 Å", "O2": "2 Mn at 1.93 Å, 1 Cu at 2.03 Å and 1 Ni at 2.08 Å"}, "shortest_distances_of_other_pairs_Å": {"Mn–Mn": 2.86, "Ni–Ni": 2.91, "Ni–Mn": 2.94, "Cu–Ni": 3.35, "Cu–Mn": 3.38, "Cu–Cu": 3.47}, "lowest_mixture_of_other_formulas": [{"formula": "NiMnO3", "space_group": "R-3", "share_of_atoms": 0.714, "formation_energy_eV_per_atom": -1.655, "structure_is_from": "the Materials Project"}, {"formula": "CuO", "space_group": "C2/c", "share_of_atoms": 0.286, "formation_energy_eV_per_atom": -0.845, "structure_is_from": "the Materials Project"}], "energy_above_that_mixture_meV_per_atom": 50}, "structure": {"cell": {"a": 5.815, "b": 5.729, "c": 8.472}, "sites": [["Cu", "4e", 0, 0.25, 0.6383], ["Ni", "4c", 0.25, 0.25, 0.25], ["Mn", "4a", 0, 0, 0], ["O", "8h", 0, 0.012, 0.2251], ["O", "8i", 0.2219, 0.25, 0.0056]], "relaxed_in": "r²SCAN+U (U = 2.4 eV on Ni and 1.7 eV on Mn)", "before_relaxation": {"source": "a calculated one, made by putting other elements into a structure from the Materials Project or the Crystallography Open Database and relaxing it with the learned potential PET-OMat", "space_group": "Imma", "cell": {"a": 5.845, "b": 5.856, "c": 8.515}, "sites": [["Cu", "4e", 0, 0.25, 0.637], ["Ni", "4c", 0.25, 0.25, 0.25], ["Mn", "4a", 0, 0, 0], ["O", "8h", 0, 0.0149, 0.227], ["O", "8i", 0.2233, 0.25, 0.0046]]}}, "notes_on_the_results": {"notes": ["Through its 4 O, Cu shares corners with 6 Ni and 6 Mn. Through its 6 O, Ni shares edges with 2 Ni and 4 Mn, and corners with 6 Cu. Through its 6 O, Mn shares edges with 4 Ni and 2 Mn, and corners with 6 Cu.", "The gap depends on the magnetic order: on the k-points of the final runs in r²SCAN+U, an order with opposed spins at +9.2 meV per Cu or Ni or Mn atom has a gap of about 0.4 eV, where the given order has none.", "Occupations of the d shells' natural orbitals, out of 1 for each spin, with U = 1.7 eV on Mn and 2.4 eV on Ni: Ni, majority 1.00 × 2, 0.99, 0.98, 0.94 and minority 1.00, 0.99 × 2, 0.18, 0.17; Mn, majority 0.99 × 3, 0.54, 0.52 and minority 0.31 × 2, 0.11 × 2, 0.10.", "The electrons with a U may settle in several states, and this is the lowest that a search found in this cell.", "It has no gap, as the valence and conduction bands overlap, by at least 0.31 eV.", "The crystal comes out as a metal with its U, which suits insulators: a U favours moments, and an order of charges or orbitals that would open a gap can be missed."]}, "run_times": {"relaxation_and_ground_state": ["The learned potential PET-OMat, first guess at the structure, which DFT may not use (14 atoms): 12 s on 4 vCPUs (AMD EPYC).", "r²SCAN+U single point, 2 runs (14 atoms, spin-polarised): 71 s (72 k-points) and 88 s (200 k-points, light settings) on 4 vCPUs.", "r²SCAN+U single point (28 atoms, 100 k-points, spin-polarised, light settings): 40 s on 16 vCPUs (AMD EPYC).", "r²SCAN+U search for the lowest filling of the orbitals, 2 runs (14 atoms, 16 k-points, spin-polarised, light settings): 7 to 10 s each on 4 vCPUs.", "r²SCAN+U single point, 13 runs (spin-polarised): from 7 s (14 atoms, 48 k-points, light settings) to 2.0 min (28 atoms, 288 k-points) on 4 vCPUs, summing to 5.1 min.", "r²SCAN+U relaxation (14 atoms, 300 k-points, spin-polarised, 7 steps): 15 s on 16 vCPUs (AMD EPYC).", "r²SCAN+U relaxation (28 atoms, 72 k-points, spin-polarised, 7 steps): 91 s on 4 vCPUs (AMD EPYC 9R45).", "r²SCAN+U single point, 5 runs (14 atoms, 200 k-points, light settings): from 14 s to 22 s (spin-polarised) on 4 vCPUs (AMD EPYC), summing to 1.7 min.", "r²SCAN+U single point, 6 runs (spin-polarised): from 12 s (14 atoms, 200 k-points, light settings) to 22 s (28 atoms, 100 k-points, light settings) on 16 vCPUs (AMD EPYC), summing to 1.8 min.", "r²SCAN+U relaxation (14 atoms, 300 k-points, spin-polarised, 6 steps): 23 s on 16 vCPUs (AMD EPYC).", "r²SCAN+U single point with band energies, 6 runs (14 atoms, 576 k-points, spin-polarised): from 33 s (bands at 40 k-points) to 2.7 min (bands at 4 k-points) on 4 vCPUs, summing to 8.9 min.", "Together these used 2.2 vCPU-hours."]}}